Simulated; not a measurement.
{"formula": "CuZnMo2O8", "space_group": "P1", "property": "orbital make-up of the electronic states", "method": {"name": "r²SCAN+U (U = 3 eV on Cu and 2.7 eV on Mo), with Löwdin's projections of the states", "program": "our DFT code", "known_error": "In our tests on eleven compounds of Cr to Ni, VASP's U, which acts on other orbitals than our DFT code's, gave the d states 1 to 9 points more of the valence edge, in one made the lowest empty state another band's, and moved the d states' centre up by up to 0.4 eV and the anion's p down by up to 0.6 in the five where those were compared, while another choice of orbitals often changes a share by 10 to 60% of itself."}, "notes": ["Our DFT code projects the states on free atoms' orbitals, made orthogonal by Löwdin's method, and our own script averages over energy, so counts and shares are approximate.", "A shell's centre is the mean energy of the middle 80% of its filled states, over all its element's atoms, and its marks are the means around their 10% and 90% points. Its count includes its share of the bonds, so a formally empty shell has one too.", "What a shell has below the lowest energy that is counted, as in the 2s bands of N, O and F, is left out, so its count can be short.", "In our tests against measurement (in arXiv:1505.05245 and arXiv:2007.11150), r²SCAN put the d states of Zn and Cd 1.6 to 3.2 eV too high.", "Energies are from the valence-band top, and states are counted down to −12 eV, or −17 for Zn 3d. A shell may have gaps between its marks, so its centre is a mean and needn't be a level. Weight in a distant band can pull a mark far out, and the centre too.", "The U lowers the filled states of the shell that it acts on and raises the empty ones, so these figures depend on its size.", "The shares of the highest filled and the lowest empty state are means over any states that are degenerate with them. Those within 0.3 eV can differ, since a flatter band nearby can outweigh that state.", "The rest of the states lies in shells that aren't named, such as most elements' outer s, or in no orbital, as between the atoms. Most metals' empty p shells aren't projected on, so their neighbours' counts and shares take in part of that weight.", "The remaining notes are on the crystal's structure and ground state.", "In our tests on ten oxides and oxychlorides of divalent Cu, the gap in r²SCAN with a U missed measured ones by 0.4 eV on average, and was from 1.0 too narrow to 0.4 too wide.", "r²SCAN+U can choose the wrong magnetic order, or give one to a crystal that really has none."], "caution": "The crystal's structure or ground state is in some doubt; see the notes after the results.", "structure": {"cell": {"a": 6.9, "b": 8.353, "c": 9.784, "alpha": 99.27, "beta": 106.43, "gamma": 101.37}, "sites": [["Cu", "1a", 0, 0, 0], ["Cu", "1a", 0.2198, 0.6161, 0.5948], ["Cu", "1a", 0.7128, 1.0039, 0.4168], ["Zn", "1a", 0.4318, 0.2014, 0.2196], ["Zn", "1a", 0.4988, 0.4172, 0.7912], ["Zn", "1a", 0.9325, 0.6164, 0.0166], ["Mo", "1a", 0.1663, 0.9208, 0.349], ["Mo", "1a", 0.4424, 0.0069, 0.8804], ["Mo", "1a", 0.4901, 0.6115, 0.1336], ["Mo", "1a", 0.7699, 0.702, 0.6702], ["Mo", "1a", 0.9556, 0.3099, 0.7441], ["Mo", "1a", 0.9752, 0.313, 0.2617], ["O", "1a", 0.021, 0.0329, 0.4302], ["O", "1a", 0.0022, 0.1662, 0.8492], ["O", "1a", 0.0157, 0.8308, 0.1617], ["O", "1a", 0.1094, 0.1759, 0.1798], ["O", "1a", 0.1357, 0.4189, 0.4388], ["O", "1a", 0.2024, 0.4241, 0.7451], ["O", "1a", 0.2165, 0.7622, 0.4358], ["O", "1a", 0.2354, 0.6171, 0.045], ["O", "1a", 0.3197, 0.0382, 0.02], ["O", "1a", 0.3087, 0.8177, 0.7493], ["O", "1a", 0.418, 0.0506, 0.3591], ["O", "1a", 0.4537, 0.1788, 0.7963], ["O", "1a", 0.4785, 0.4401, 0.2184], ["O", "1a", 0.516, 0.5726, 0.6532], ["O", "1a", 0.6233, 0.8011, 0.2647], ["O", "1a", 0.6092, 0.5787, 0.9926], ["O", "1a", 0.6976, 0.0011, 0.9685], ["O", "1a", 0.7228, 0.8616, 0.5848], ["O", "1a", 0.7305, 0.199, 0.2611], ["O", "1a", 0.7954, 0.2032, 0.5668], ["O", "1a", 0.8176, 0.4463, 0.8226], ["O", "1a", 0.9187, 0.7908, 0.8616], ["O", "1a", 0.9279, 0.4585, 0.1569], ["O", "1a", 0.9116, 0.5906, 0.5853]], "relaxed_in": "r²SCAN+U (U = 3 eV on Cu and 2.7 eV on Mo)", "starting_structure": "a calculated one from the Materials Project"}, "values": {"filled_shells": {"Cu 3d": {"electrons_per_atom": 9.1, "centre_eV": -3.18, "lower_mark_eV": -5.2, "upper_mark_eV": -0.9}, "Zn 3d": {"electrons_per_atom": 9.9, "centre_eV": -4.22, "lower_mark_eV": -5.4, "upper_mark_eV": -2.0}, "Mo 4d": {"electrons_per_atom": 3.4, "centre_eV": -4.03, "lower_mark_eV": -5.5, "upper_mark_eV": -2.3}, "O 2p": {"electrons_per_atom": 4.9, "centre_eV": -2.57, "lower_mark_eV": -5.2, "upper_mark_eV": -0.7}}, "shares_within_0.3_eV_of_the_valence_band_top_percent": {"O 2p": 65, "Cu 3d": 25, "Zn 3d": 4, "Mo 4d": 2, "the rest": 3}, "shares_within_0.3_eV_of_the_conduction_band_bottom_percent": {"Cu 3d": 67, "O 2p": 17, "Mo 4d": 9, "the rest": 7}, "shares_of_the_highest_filled_state_percent": {"O 2p": 61, "Cu 3d": 31, "Zn 3d": 3, "Mo 4d": 2, "the rest": 3}, "shares_of_the_lowest_empty_state_percent": {"Cu 3d": 64, "O 2p": 17, "Mo 4d": 12, "the rest": 7}, "other_spins_edge_below_the_valence_band_top_eV": 0.21, "other_spins_edge_above_the_conduction_band_bottom_eV": 1.62, "top_and_bottom_have_opposite_spins": false}, "ground_state": {"method": "r²SCAN+U", "program": "our DFT code", "energy_above_hull_meV_per_atom": 17, "magnetic_order": "ferromagnetic", "kind_of_order_is_decided_in_this_method": false}, "notes_on_the_results": {"notes": ["The remaining notes are on the crystal's structure and ground state.", "The magnetic order is undecided, since the lowest states are too close to rank with confidence.", "The electrons with a U may settle in several states, and this is the lowest that a search found in this cell."]}, "run_times": {"this_property": ["Our DFT code, r²SCAN+U single point with density of states (36 atoms, 48 k-points, 378-point k-mesh for the density of states, spin-polarised): 12 min on 16 vCPUs (AMD EPYC)."]}}